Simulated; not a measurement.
{"material": "amorphous Si₀.₆Ti₀.₄O₁.₇₁N₀.₁₉ on 4H-SiC", "family": "amorphous insulators on GaN and silicon carbide", "design": {"channel": "4H-SiC", "host": "Si", "guest": "Ti", "share": 0.4, "nitrogen": 0.1}, "what": "one cell of amorphous Si₀.₆Ti₀.₄O₁.₇₁N₀.₁₉", "formula": "Ti16N8O68Si24", "method": "Quenched from the melt with the learned potential PET-MAD, which also gave the vibrations, and relaxed with its cell in r²SCAN (our DFT code). The gap with vibrations is from one snapshot, so its difference from the gap at rest is noisy. A gap is at Γ. It passes over one filled level for every 20 anions, and up to as many empty ones that are spread over fewer than ten atoms. The optical permittivity is from r²SCAN in VASP.", "check_against_measurements": {"summary": "Barriers for holes were compared with 18 photoemission values from three groups, mostly of simple oxides on GaN. A change of insulator within one group's values was 0.63 eV off, against 1.03 eV for predicting no change, but among the metal oxides alone it was hardly better than predicting no change. Barriers for electrons failed the same check (1.6 eV off, no better than no change), and oxynitrides, the interface's own dipole and the other properties are unchecked.", "properties": {"barrier for holes": {"bar": "missed, with an error in a change of 0.63 eV, where 0.5 was allowed and predicting no change gives 1.03", "least_change_taken_as_resolved": "0.65 eV"}}, "failed": {"barrier for electrons": "an error in a change of 1.63 eV, against a bar of 0.50 and 1.60 for predicting no change"}}, "known_limit": "Against 12 measured cases on GaN and SiC, ten of this method's conduction edges were within about 0.8 eV, as often high as low. MgO's was about 3 eV too low, and that of an oxide of Al and Ti 1.5 eV too high. So a change in the barrier for electrons between insulators was no better than predicting none.", "caveats": ["By our own rule, a cell is partly crystallised if its cations' strongest Bragg peak is over half a perfect crystal's. Glassy ones have 0.15 to 0.4 of it, and some lie between.", "The hybrid's gaps of these glasses can miss those of real films by about 2 eV either way. Silica's is 9.9 eV against a measured 8.9 (Afanas'ev and Stesmans, 2000), and MgO's barriers on GaN are 2.3 eV for holes and 0.1 for electrons, against a measured 1.2 and 2.8 (Supardan and colleagues, 2019)."], "quench_ps": 14.1, "partly_crystallised": false, "density_g_cm3": 2.616, "optical_permittivity_zz": 3.078, "gap_ev": {"r2scan": 3.462, "hse06": 4.343, "dielectric_dependent_pbe0": 5.789, "dielectric_dependent_pbe0_with_vibrations": 5.818}, "cations": {"Si": {"anions_around": 4.0, "median_bond_angstrom": 1.628}, "Ti": {"anions_around": 5.062, "median_bond_angstrom": 1.899}}, "largest_force_left_ev_angstrom": 0.038, "structure_from_learned_potential": {"lattice_angstrom": [[11.872, 0.0, 0.0], [0.0, 11.872, 0.0], [0.0, 0.0, 11.872]], "sites_fractional": [["O", 0.33, 0.3474, 0.2247], ["N", 0.9063, 0.5825, 0.6675], ["O", 0.7589, 0.4238, 0.5752], ["O", 0.2156, 0.5428, 0.164], ["Si", 0.2245, 0.9059, 0.7963], ["O", 0.7931, 0.1986, 0.5677], ["O", 0.1908, 0.0356, 0.0853], ["Si", 0.1178, 0.1516, 0.0887], ["Ti", 0.638, 0.6245, 0.9029], ["Si", 0.5712, 0.6813, 0.631], ["O", 0.3099, 0.0028, 0.7493], ["Si", 0.8554, 0.9646, 0.7027], ["Ti", 0.8524, 0.5762, 0.0922], ["O", 0.9042, 0.0083, 0.5828], ["Si", 0.1981, 0.773, 0.5598], ["O", 0.8669, 0.8356, 0.4016], ["Si", 0.0444, 0.5835, 0.6294], ["Ti", 0.2497, 0.4612, 0.2873], ["Si", 0.1288, 0.5624, 0.0613], ["Si", 0.498, 0.8303, 0.3007], ["O", 0.845, 0.596, 0.4544], ["O", 0.1582, 0.489, 0.9499], ["O", 0.7168, 0.6406, 0.0296], ["O", 0.6307, 0.8334, 0.335], ["Ti", 0.9349, 0.8248, 0.2381], ["Ti", 0.8475, 0.6976, 0.7666], ["O", 0.2476, 0.0018, 0.2982], ["N", 0.0121, 0.1371, 0.9892], ["O", 0.3377, 0.5313, 0.3928], ["O", 0.5144, 0.9928, 0.9948], ["O", 0.529, 0.7665, 0.9447], ["Si", 0.1924, 0.4946, 0.8204], ["O", 0.3723, 0.4582, 0.6212], ["O", 0.4631, 0.3976, 0.8024], ["O", 0.2521, 0.8411, 0.1377], ["N", 0.8887, 0.7336, 0.1219], ["Ti", 0.3969, 0.6961, 0.8898], ["Ti", 0.046, 0.3417, 0.4906], ["N", 0.8266, 0.5111, 0.2213], ["O", 0.3201, 0.0412, 0.5223], ["O", 0.9449, 0.3089, 0.162], ["O", 0.8115, 0.9305, 0.2201], ["O", 0.6234, 0.0708, 0.1883], ["O", 0.7188, 0.7463, 0.8386], ["O", 0.7262, 0.5113, 0.841], ["Si", 0.6163, 0.9479, 0.6215], ["O", 0.4097, 0.3396, 0.0132], ["O", 0.8391, 0.3631, 0.9692], ["O", 0.2002, 0.8308, 0.6841], ["O", 0.7184, 0.9723, 0.7105], ["N", 0.4927, 0.8691, 0.1625], ["O", 0.2133, 0.8642, 0.4581], ["Ti", 0.9415, 0.1921, 0.2923], ["Si", 0.397, 0.6402, 0.4478], ["O", 0.1279, 0.6956, 0.0273], ["O", 0.0731, 0.4853, 0.5401], ["Ti", 0.7477, 0.0322, 0.1088], ["N", 0.2853, 0.8153, 0.8939], ["O", 0.3168, 0.5611, 0.8148], ["O", 0.5133, 0.6259, 0.5198], ["O", 0.5723, 0.8175, 0.6289], ["Si", 0.8211, 0.315, 0.6334], ["Si", 0.5593, 0.8656, 0.0339], ["O", 0.0565, 0.9121, 0.2157], ["Si", 0.7418, 0.3779, 0.8744], ["O", 0.3929, 0.1567, 0.1387], ["O", 0.8442, 0.1391, 0.1755], ["O", 0.7698, 0.126, 0.9875], ["N", 0.0727, 0.7042, 0.5526], ["O", 0.5163, 0.534, 0.9603], ["O", 0.4311, 0.9264, 0.3756], ["O", 0.2082, 0.3724, 0.7644], ["O", 0.3668, 0.1991, 0.6654], ["O", 0.8927, 0.8332, 0.7111], ["Si", 0.2456, 0.7646, 0.0263], ["Si", 0.8826, 0.1161, 0.5038], ["Si", 0.3766, 0.0646, 0.6459], ["Ti", 0.9557, 0.4359, 0.2481], ["O", 0.2058, 0.2541, 0.065], ["O", 0.1916, 0.2955, 0.5281], ["Si", 0.9951, 0.0155, 0.9068], ["Ti", 0.8794, 0.223, 0.037], ["O", 0.8325, 0.0808, 0.3802], ["Si", 0.4246, 0.5108, 0.7355], ["O", 0.6968, 0.8829, 0.0357], ["Si", 0.5023, 0.3999, 0.9344], ["O", 0.624, 0.3375, 0.9345], ["O", 0.5075, 0.0258, 0.647], ["O", 0.1134, 0.962, 0.8564], ["Si", 0.1843, 0.9481, 0.1894], ["Ti", 0.4834, 0.0352, 0.1374], ["O", 0.0005, 0.1701, 0.4556], ["Si", 0.3349, 0.2762, 0.1091], ["O", 0.3443, 0.6669, 0.0283], ["N", 0.5063, 0.6286, 0.7494], ["O", 0.7754, 0.3078, 0.7621], ["O", 0.31, 0.6949, 0.5404], ["O", 0.9562, 0.3259, 0.6182], ["O", 0.9227, 0.3352, 0.3706], ["O", 0.1098, 0.4198, 0.3308], ["Ti", 0.9505, 0.7082, 0.4459], ["O", 0.0719, 0.1528, 0.2209], ["O", 0.1159, 0.5762, 0.7452], ["O", 0.9145, 0.6859, 0.902], ["Si", 0.3032, 0.9583, 0.4157], ["Ti", 0.746, 0.9295, 0.3707], ["Si", 0.8001, 0.5533, 0.5761], ["O", 0.4334, 0.716, 0.3384], ["O", 0.7042, 0.6404, 0.6269], ["O", 0.9213, 0.9211, 0.9776], ["Ti", 0.8326, 0.7916, 0.9894], ["O", 0.0073, 0.5212, 0.1051], ["O", 0.0086, 0.6999, 0.3125], ["O", 0.6721, 0.9733, 0.4999], ["O", 0.9156, 0.042, 0.7979], ["Ti", 0.2873, 0.3262, 0.639]]}, "structure_after_r2scan": {"lattice_angstrom": [[11.789, -0.098, 0.247], [-0.098, 12.159, -0.206], [0.247, -0.206, 11.701]], "sites_fractional": [["O", 0.3219, 0.3437, 0.2303], ["N", 0.9069, 0.586, 0.6721], ["O", 0.7584, 0.4302, 0.5781], ["O", 0.2184, 0.5386, 0.1618], ["Si", 0.2201, 0.9019, 0.8034], ["O", 0.7823, 0.2105, 0.5553], ["O", 0.1964, 0.0346, 0.0878], ["Si", 0.1235, 0.1472, 0.0848], ["Ti", 0.6446, 0.6154, 0.9046], ["Si", 0.5739, 0.681, 0.6268], ["O", 0.298, 0.0064, 0.7626], ["Si", 0.8474, 0.9684, 0.6977], ["Ti", 0.8528, 0.581, 0.11], ["O", 0.8968, 0.0299, 0.5864], ["Si", 0.1987, 0.7733, 0.5597], ["O", 0.8615, 0.8354, 0.4042], ["Si", 0.0479, 0.5832, 0.6316], ["Ti", 0.2476, 0.4633, 0.2872], ["Si", 0.1283, 0.5599, 0.0654], ["Si", 0.4956, 0.8337, 0.2973], ["O", 0.8641, 0.5911, 0.4538], ["O", 0.1526, 0.487, 0.9489], ["O", 0.7309, 0.6407, 0.0274], ["O", 0.6284, 0.8378, 0.3286], ["Ti", 0.9364, 0.8284, 0.2411], ["Ti", 0.859, 0.7179, 0.7545], ["O", 0.2501, 0.0022, 0.303], ["N", 0.0183, 0.1329, 0.9871], ["O", 0.3372, 0.5364, 0.3903], ["O", 0.5128, 0.9809, 0.9836], ["O", 0.532, 0.7588, 0.9413], ["Si", 0.1914, 0.495, 0.8171], ["O", 0.3836, 0.445, 0.618], ["O", 0.4702, 0.3981, 0.8046], ["O", 0.2471, 0.8415, 0.1385], ["N", 0.8956, 0.7345, 0.1214], ["Ti", 0.3978, 0.6974, 0.8808], ["Ti", 0.0498, 0.3442, 0.4882], ["N", 0.819, 0.5134, 0.2356], ["O", 0.3109, 0.0359, 0.5326], ["O", 0.9371, 0.3102, 0.1655], ["O", 0.8139, 0.9279, 0.221], ["O", 0.629, 0.0654, 0.1698], ["O", 0.7291, 0.7381, 0.8394], ["O", 0.7273, 0.4997, 0.8469], ["Si", 0.6089, 0.9446, 0.6306], ["O", 0.4083, 0.346, 0.0178], ["O", 0.8425, 0.3518, 0.9645], ["O", 0.1987, 0.8329, 0.6854], ["O", 0.7099, 0.9748, 0.7193], ["N", 0.4873, 0.8747, 0.1603], ["O", 0.2074, 0.8609, 0.4574], ["Ti", 0.9391, 0.1947, 0.2896], ["Si", 0.4, 0.6453, 0.4415], ["O", 0.1269, 0.6892, 0.034], ["O", 0.0822, 0.4821, 0.5463], ["Ti", 0.7638, 0.0227, 0.0985], ["N", 0.2842, 0.8118, 0.8925], ["O", 0.3198, 0.5557, 0.8119], ["O", 0.5155, 0.632, 0.5118], ["O", 0.5701, 0.8146, 0.6399], ["Si", 0.8155, 0.3207, 0.6282], ["Si", 0.5569, 0.8615, 0.0299], ["O", 0.0547, 0.9228, 0.2227], ["Si", 0.7425, 0.3699, 0.8774], ["O", 0.4026, 0.1616, 0.1339], ["O", 0.8497, 0.1338, 0.1711], ["O", 0.7779, 0.1228, 0.9814], ["N", 0.0757, 0.6998, 0.555], ["O", 0.525, 0.5311, 0.9682], ["O", 0.4277, 0.9218, 0.3836], ["O", 0.2039, 0.3747, 0.757], ["O", 0.3604, 0.1957, 0.6707], ["O", 0.8803, 0.8401, 0.6699], ["Si", 0.2429, 0.7625, 0.0261], ["Si", 0.8747, 0.1246, 0.4998], ["Si", 0.3679, 0.0628, 0.6556], ["Ti", 0.9463, 0.4342, 0.258], ["O", 0.2131, 0.2467, 0.0594], ["O", 0.1948, 0.2939, 0.5195], ["Si", 0.989, 0.0087, 0.915], ["Ti", 0.8828, 0.2196, 0.0341], ["O", 0.8275, 0.0799, 0.3777], ["Si", 0.4314, 0.5022, 0.7335], ["O", 0.695, 0.8764, 0.0341], ["Si", 0.5053, 0.4003, 0.938], ["O", 0.6227, 0.3331, 0.9411], ["O", 0.4972, 0.0185, 0.6556], ["O", 0.1047, 0.9444, 0.8714], ["Si", 0.1857, 0.9511, 0.1926], ["Ti", 0.4869, 0.0374, 0.1263], ["O", 0.9958, 0.1752, 0.4485], ["Si", 0.3375, 0.2738, 0.1105], ["O", 0.3429, 0.6685, 0.0209], ["N", 0.5123, 0.6205, 0.7459], ["O", 0.768, 0.3037, 0.7578], ["O", 0.3141, 0.7023, 0.5392], ["O", 0.9522, 0.3295, 0.6163], ["O", 0.9177, 0.3367, 0.3778], ["O", 0.1035, 0.4246, 0.3316], ["Ti", 0.9527, 0.7164, 0.4516], ["O", 0.0735, 0.1605, 0.2186], ["O", 0.1172, 0.5782, 0.7487], ["O", 0.9385, 0.7391, 0.8803], ["Si", 0.2988, 0.9562, 0.4205], ["Ti", 0.7446, 0.9291, 0.3723], ["Si", 0.8055, 0.5553, 0.5764], ["O", 0.4352, 0.7171, 0.3301], ["O", 0.7078, 0.6453, 0.614], ["O", 0.904, 0.9346, 0.0008], ["Ti", 0.8319, 0.7877, 0.9908], ["O", 0.0041, 0.5218, 0.1157], ["O", 0.0163, 0.7143, 0.3158], ["O", 0.6681, 0.9691, 0.5073], ["O", 0.9148, 0.0226, 0.8029], ["Ti", 0.2886, 0.3204, 0.6334]]}, "run_times": ["r²SCAN and HSE06 on the channel's crystal in our DFT code (8 atoms): 8 s on 16 vCPUs (Intel Xeon).", "melt, quench and vibrations of the glass with PET-MAD, 6 runs (116 atoms): 1,697 to 2,317 s each on 4 vCPUs (AMD EPYC, Intel Xeon).", "r²SCAN relaxation of the glass in our DFT code, 6 runs (116 atoms): 208 to 825 s each on 16 vCPUs (AMD EPYC, Intel Xeon).", "levels of the glass in our DFT code, once with HSE06 and twice with dielectric-dependent PBE0, 6 runs (116 atoms): 332 to 835 s each on 16 vCPUs (AMD EPYC, Intel Xeon).", "melt and quench of the insulator on the channel with PET-MAD, 10 runs (281 atoms): 696 to 1,962 s each on 16 vCPUs (AMD EPYC, Intel Xeon).", "r²SCAN relaxation of the stack in our DFT code, 10 runs (377 atoms): 299 to 570 s each on 16 vCPUs (Intel Xeon)."]}